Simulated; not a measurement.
{"formula": "Rb2BiCo3F12", "space_group": "C2/m", "property": "orbital make-up of the electronic states", "method": {"name": "r²SCAN+U (U = 2.3 eV on Co), with Löwdin's projections of the states", "program": "our DFT code", "known_error": "In our tests on eleven compounds of Cr to Ni, VASP's U, which acts on other orbitals than our DFT code's, gave the d states 1 to 9 points more of the valence edge, in one made the lowest empty state another band's, and moved the d states' centre up by up to 0.4 eV and the anion's p down by up to 0.6 in the five where those were compared, while another choice of orbitals often changes a share by 10 to 60% of itself."}, "notes": ["Our DFT code projects the states on free atoms' orbitals, made orthogonal by Löwdin's method, and our own script averages over energy, so counts and shares are approximate.", "A shell's centre is the mean energy of the middle 80% of its filled states, over all its element's atoms, and its marks are the means around their 10% and 90% points. Its count includes its share of the bonds, so a formally empty shell has one too.", "What a shell has below the lowest energy that is counted, as in the 2s bands of N, O and F, is left out, so its count can be short.", "Energies are from the valence-band top, and states are counted down to −12 eV, or −17 for Rb 4p and Bi 6s. A shell may have gaps between its marks, so its centre is a mean and needn't be a level. Weight in a distant band can pull a mark far out, and the centre too.", "The U lowers the filled states of the shell that it acts on and raises the empty ones, so these figures depend on its size.", "The shares of the highest filled and the lowest empty state are means over any states that are degenerate with them. Those within 0.3 eV can differ, since a flatter band nearby can outweigh that state.", "The rest of the states lies in shells that aren't named, such as most elements' outer s, or in no orbital, as between the atoms. Most metals' empty p shells aren't projected on, so their neighbours' counts and shares take in part of that weight.", "These states are calculated without spin–orbit coupling, which would split Bi 6p and Rb 4p.", "The remaining notes are on the crystal's structure and ground state.", "In our tests on five chlorides and bromides, the gap in r²SCAN with a U was up to 1.5 eV too narrow. We have tested no fluoride, whose gap may be several eV too narrow.", "r²SCAN+U can choose the wrong magnetic order, or give one to a crystal that really has none.", "With a U, an order of the d orbitals can distort a crystal far more than it really does."], "caution": "The crystal's structure or ground state is in some doubt; see the notes after the results.", "values": {"filled_shells": {"Rb 4p": {"electrons_per_atom": 6.0, "centre_eV": -9.56, "lower_mark_eV": -9.7, "upper_mark_eV": -9.5}, "Bi 6s": {"electrons_per_atom": 1.9, "centre_eV": -8.84, "lower_mark_eV": -10.3, "upper_mark_eV": -1.8}, "Bi 6p": {"electrons_per_atom": 0.9, "centre_eV": -5.29, "lower_mark_eV": -6.1, "upper_mark_eV": -3.8}, "Co 3d": {"electrons_per_atom": 7.0, "centre_eV": -3.34, "lower_mark_eV": -7.7, "upper_mark_eV": -0.3}, "F 2p": {"electrons_per_atom": 5.7, "centre_eV": -4.1, "lower_mark_eV": -6.1, "upper_mark_eV": -2.5}}, "shares_within_0.3_eV_of_the_valence_band_top_percent": {"Co 3d": 86, "F 2p": 13}, "shares_within_0.3_eV_of_the_conduction_band_bottom_percent": {"Co 3d": 84, "F 2p": 15, "the rest": 1}, "shares_of_the_highest_filled_state_percent": {"Co 3d": 82, "F 2p": 17}, "shares_of_the_lowest_empty_state_percent": {"Co 3d": 86, "F 2p": 13, "the rest": 1}, "other_spins_edge_below_the_valence_band_top_eV": 0.42, "other_spins_edge_above_the_conduction_band_bottom_eV": 2.64, "top_and_bottom_have_opposite_spins": true}, "structure": {"cell": {"a": 12.751, "b": 7.448, "c": 7.241, "beta": 123.83}, "sites": [["Rb", "4i", 0.3848, 0, 0.6012], ["Bi", "2a", 0, 0, 0], ["Co", "2c", 0, 0, 0.5], ["Co", "4e", 0.25, 0.25, 0], ["F", "4i", 0.1098, 0, 0.3909], ["F", "4i", 0.3062, 0, 0.1075], ["F", "8j", 0.0899, 0.1856, 0.707], ["F", "8j", 0.1393, 0.2328, 0.1227]], "relaxed_in": "r²SCAN+U (U = 2.3 eV on Co)", "starting_structure": "a calculated one from the Alexandria database"}, "ground_state": {"method": "r²SCAN+U", "program": "our DFT code", "energy_above_hull_meV_per_atom": 48, "magnetic_order": "ferrimagnetic", "kind_of_order_is_decided_in_this_method": false}, "notes_on_the_results": {"notes": ["The highest energy at which Rb 4p holds most of the states is −9.44 eV, and the next band begins 0.85 eV above that.", "The remaining notes are on the crystal's structure and ground state.", "The crystal's relaxation began in space group R-3m with 18 atoms in the primitive cell, and didn't keep that symmetry.", "The magnetic order is undecided, since the lowest states are too close to rank with confidence.", "The electrons with a U may settle in several states, and this is the lowest that a search found in this cell."]}, "run_times": {"this_property": ["Our DFT code, r²SCAN+U single point with density of states (18 atoms, 5×5×5 k-mesh, 9×9×9 k-mesh for the density of states, spin-polarised): 3.3 min on 16 vCPUs (Intel Xeon)."]}}